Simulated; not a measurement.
{"formula": "CsTl3Cl6", "space_group": "P2_1/c", "property": "Bader charges", "method": {"name": "r²SCAN+rVV10, with Bader's analysis of the density", "program": "our DFT code", "known_error": "In our tests on over 100 crystals, our DFT code's and VASP's mean charges of an element differed by 0.01 e in the median, and by about 0.3 e at most, in perchlorates, where our DFT code's match a calculation with all the electrons."}, "notes": ["Sites are numbered by element in the order of the structure's list, and are given only where an element's atoms differ by 0.05 e or more.", "A Bader charge is not an oxidation state: in a salt it's usually smaller, and in an alloy it also counts how the atoms share the space.", "Our own script averages the atoms' charges, and gives any maximum of the density on a bond between two like atoms of a non-metal or metalloid to those atoms.", "The values leave out spin–orbit coupling.", "The remaining notes are on the crystal's structure and ground state.", "The gap of a halide in r²SCAN+rVV10 is typically 25 to 35% too narrow, by our tests."], "caution": "The crystal's structure or ground state is in some doubt; see the notes after the results.", "values": {"mean_charges_e": {"Cs": 0.87, "Tl": 0.97, "Cl": -0.63}, "charges_of_unlike_sites_e": {"Tl1": 1.4, "Tl2": 0.75}, "mean_basin_volumes_Å3": {"Cs": 38.5, "Tl": 27.3, "Cl": 32.3}}, "structure": {"cell": {"a": 7.197, "b": 8.63, "c": 13.268, "beta": 129.12}, "sites": [["Cs", "2a", 0, 0, 0], ["Tl", "2d", 0.5, 0, 0.5], ["Tl", "4e", 0.274, 0.0686, 0.7379], ["Cl", "4e", 0.1205, 0.1088, 0.2821], ["Cl", "4e", 0.2228, 0.6484, 0.0317], ["Cl", "4e", 0.4862, 0.26, 0.1145]], "relaxed_in": "r²SCAN+rVV10", "starting_structure": "a calculated one from the Alexandria database"}, "ground_state": {"method": "r²SCAN+rVV10", "program": "our DFT code", "energy_above_hull_meV_per_atom": 44, "magnetic_order": "none"}, "notes_on_the_results": {"notes": ["The remaining notes are on the crystal's structure and ground state.", "The crystal's relaxation moved far from the starting structure."]}, "run_times": {"this_property": ["Our DFT code, r²SCAN+rVV10 single point with Bader charges (20 atoms, 72 k-points): 24 s on 16 vCPUs (Intel Xeon)."]}}